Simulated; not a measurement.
{"formula": "AgCuCr2O4", "space_group": "P-6m2", "property": "orbital make-up of the electronic states", "method": {"name": "r²SCAN+U (U = 1 eV on Cr), with Löwdin's projections of the states", "program": "our DFT code", "known_error": "In our tests on eleven compounds of Cr to Ni, VASP's U, which acts on other orbitals than our DFT code's, gave the d states 1 to 9 points more of the valence edge, in one made the lowest empty state another band's, and moved the d states' centre up by up to 0.4 eV and the anion's p down by up to 0.6 in the five where those were compared, while another choice of orbitals often changes a share by 10 to 60% of itself."}, "notes": ["Our DFT code projects the states on free atoms' orbitals, made orthogonal by Löwdin's method, and our own script averages over energy, so counts and shares are approximate.", "A shell's centre is the mean energy of the middle 80% of its filled states, over all its element's atoms, and its marks are the means around their 10% and 90% points. Its count includes its share of the bonds, so a formally empty shell has one too.", "What a shell has below the lowest energy that is counted, as in the 2s bands of N, O and F, is left out, so its count can be short.", "Energies are from the valence-band top, and states are counted down to −12 eV. A shell may have gaps between its marks, so its centre is a mean and needn't be a level. Weight in a distant band can pull a mark far out, and the centre too.", "The U lowers the filled states of the shell that it acts on and raises the empty ones, so these figures depend on its size.", "The shares of the highest filled and the lowest empty state are means over any states that are degenerate with them. Those within 0.3 eV can differ, since a flatter band nearby can outweigh that state.", "The remaining notes are on the crystal's structure and ground state.", "In our tests on oxides, the gap in r²SCAN with a U missed measured ones by 0.5 eV on average, and was about as often too wide as too narrow.", "r²SCAN+U can choose the wrong magnetic order, or give one to a crystal that really has none."], "caution": "Some of these results are doubtful; see the notes after them.", "structure": {"cell": {"a": 2.978, "c": 11.902}, "sites": [["Ag", "1a", 0, 0, 0], ["Cu", "1d", "1/3", "2/3", 0.5], ["Cr", "2i", "2/3", "1/3", 0.2608], ["O", "2g", 0, 0, 0.1763], ["O", "2h", "1/3", "2/3", 0.3457]], "relaxed_in": "r²SCAN+U (U = 1 eV on Cr)", "starting_structure": "a calculated one from the Open Quantum Materials Database"}, "values": {"filled_shells": {"Ag 4d": {"electrons_per_atom": 9.7, "centre_eV": -4.11, "lower_mark_eV": -5.8, "upper_mark_eV": -2.5}, "Cu 3d": {"electrons_per_atom": 9.6, "centre_eV": -1.53, "lower_mark_eV": -3.5, "upper_mark_eV": -0.7}, "Cr 3d": {"electrons_per_atom": 4.1, "centre_eV": -2.94, "lower_mark_eV": -6.4, "upper_mark_eV": -1.0}, "O 2p": {"electrons_per_atom": 5.1, "centre_eV": -4.69, "lower_mark_eV": -6.7, "upper_mark_eV": -1.9}}, "shares_within_0.3_eV_of_the_valence_band_top_percent": {"Cu 3d": 68, "O 2p": 13, "Cr 3d": 6, "the rest": 12}, "shares_within_0.3_eV_of_the_conduction_band_bottom_percent": {"Cr 3d": 23, "O 2p": 17, "Ag 4d": 12, "Cu 3d": 1, "the rest": 47}, "shares_of_the_highest_filled_state_percent": {"Cu 3d": 70, "O 2p": 13, "Cr 3d": 5, "the rest": 11}, "shares_of_the_lowest_empty_state_percent": {"Cr 3d": 30, "O 2p": 12, "Ag 4d": 10, "Cu 3d": 2, "the rest": 45}}, "ground_state": {"method": "r²SCAN+U", "program": "our DFT code", "energy_above_hull_meV_per_atom": 0, "magnetic_order": "antiferromagnetic"}, "notes_on_the_results": {"notes": ["The rest of the states lies in shells that aren't named, such as most elements' outer s, or in no orbital, as between the atoms. At the conduction-band bottom it is so large that the named shells are a poor description. Most metals' empty p shells aren't projected on, so their neighbours' counts and shares take in part of that weight.", "The remaining notes are on the crystal's structure and ground state.", "In its magnetic order, a distortion strains the crystal by up to 0.3% and shifts atoms by up to 0.01 Å, which is averaged out in the structure that is given."]}, "run_times": {"this_property": ["Our DFT code, r²SCAN+U single point with density of states (32 atoms, 5×5×5 k-mesh, 1,100-point k-mesh for the density of states, spin-polarised): 6.9 min on 16 vCPUs (AMD EPYC)."]}}